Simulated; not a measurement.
{"formula": "BaF2", "space_group": "Fm-3m", "property": "the optical frequencies, with the atoms that move in each", "method": {"name": "lattice dynamics at Γ, starting from the crystal as relaxed in revTPSS", "program": "VASP 6.6.1", "run_in": "revTPSS", "as_run": ["VASP calculated the vibrations at Γ from displacements in revTPSS, for the relaxed crystal."], "in_general": "The harmonic frequencies at the zone centre of the primitive cell are calculated in the ground state's own method and magnetic order, for a metal or an insulator. They leave out the longitudinal shift, anharmonicity and the rest of the zone, so they can't show that a crystal is stable. Against 15 or more crystals' measurements, r²SCAN's and HSE06's highest frequency was typically 2 or 3% off, more if soft. Our DFT code gives the force constants, or VASP the forces on displaced atoms, from which our own scripts take them. The scripts impose the crystal's symmetry and the acoustic sum rule, and find the modes."}, "notes": ["VASP calculated the vibrations at Γ from displacements in revTPSS, for the relaxed crystal."], "values": {"lowest_optical_vibration_at_Γ_in_cm⁻¹": 174, "highest_vibration_at_Γ_without_the_longitudinal_shift_in_cm⁻¹": 234}, "structure": {"cell": {"a": 6.207}, "sites": [["Ba", "4a", 0, 0, 0], ["F", "8c", 0.25, 0.25, 0.25]], "relaxed_in": "revTPSS", "starting_structure": "a measured one from the Crystallography Open Database"}, "notes_on_the_results": {"notes": ["Optical vibrations at Γ in cm⁻¹, each with the element that has the largest share of its kinetic energy: 174 (×3, 78% F), 234 (×3, 100% F). In a polar crystal these are the transverse frequencies.", "Each element's frequency in cm⁻¹, if one of its atoms moved in every primitive cell, all in step, with the other atoms held, as a root mean square over sites and directions: Ba 81 and F 198. The root mean square of all the frequencies at Γ, with the three acoustic ones as zero, is 168 cm⁻¹."]}, "run_times": {"this_calculation": ["VASP, revTPSS forces in one displaced cell for Γ phonons, 2 runs (3 atoms, 6×6×6 k-mesh): 30 to 34 s each on 16 vCPUs."]}}